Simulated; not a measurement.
{"formula": "VIr", "space_group": "Cmmm", "property": "relaxed structure and ground state", "method": {"name": "optB88-vdW", "program": "VASP 6.6.1", "in_general": "The crystal is relaxed with density functional theory in VASP, a plane-wave PAW code, using optB88-vdW, a nonlocal van der Waals functional, with spin. DFT starts from a learned potential's guess (PET-MAD or PET-OMat) where that lies near the starting structure, and from the starting structure too where the guess goes far. A few collinear magnetic orders are tried wherever a moment survives, and the relaxation keeps the starting symmetry unless such an order lowers it. All this is at 0 K, for perfectly ordered crystals, without zero-point energy, spin–orbit coupling or a Hubbard U. VASP gives the energies, forces and stresses, and our own optimiser moves the atoms and the cell, with the stress corrected for the finite cutoff."}, "values": {"volume_Å3_per_atom": 13.81, "density_g_per_cm3": 14.62, "formation_energy_eV_per_atom": -0.556, "band_gap_eV": 0.0, "magnetic_order": "none"}, "structure": {"cell": {"a": 5.814, "b": 6.752, "c": 2.814}, "sites": [["V", "4g", 0.2029, 0, 0], ["Ir", "4j", 0, 0.284, 0.5]], "relaxed_in": "optB88-vdW", "starting_structure": "a measured one from the Crystallography Open Database", "before_relaxation": {"space_group": "Cmmm", "cell": {"a": 5.791, "b": 6.756, "c": 2.796}, "sites": [["V", "4g", 0.22, 0, 0], ["Ir", "4j", 0, 0.28, 0.5]]}}, "measured": ["Measured at an unlisted temperature: a = 5.791 Å, b = 6.756 Å and c = 2.796 Å (Giessen and Grant, Acta Crystallographica 18, 1080, 1965; COD 2310206). The relaxed volume is 1.0% larger. In the measured cell, the relaxed fractional coordinates put every atom within 0.10 Å of its measured place."], "notes_on_the_results": {"notes": ["Relaxed VIr: space group Cmmm, 4 atoms in the primitive cell, 13.81 Å³ per atom, 14.62 g/cm³", "Neighbours: V has 3 V (1 at 2.36 and 2 at 2.81 Å) and 8 Ir at 2.66 Å. Ir has 8 V at 2.66 Å and 5 Ir (2 at 2.81, 1 at 2.92 and 2 at 2.94 Å).", "Formation energy: −0.556 eV per atom, from bcc V (space group Im-3m) and fcc Ir (space group Fm-3m).", "Magnetism: no moments. No lower state came from starting with parallel or opposed spins.", "Band gap (optB88-vdW): none, so it is a metal. The density of states at the Fermi level, averaged over about 0.1 eV, is 0.60 per eV per atom."]}, "run_times": {"this_calculation": ["VASP, optB88-vdW single point, 11 runs (light settings): from 24 s (4 atoms, 80 k-points, spin-polarised) to 1.9 min (8 atoms, 6×6×6 k-mesh, spin-polarised) on 16 vCPUs, summing to 12 min.", "The learned potential PET-OMat, finite-difference Hessian to precondition DFT's relaxation, 2 runs (4 atoms): 9 to 12 s each on 4 vCPUs (AMD EPYC).", "VASP, optB88-vdW relaxation, 2 runs (4 atoms): 1.9 min (350 k-points, 4 steps) and 3.7 min (1,944 k-points, 3 steps) on 16 vCPUs (AMD EPYC).", "VASP, optB88-vdW single point with band energies (4 atoms, 784 k-points, bands at 347 k-points): 91 s on 16 vCPUs (AMD EPYC).", "Together these used 5.0 vCPU-hours."]}}